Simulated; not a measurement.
{"formula": "ScNiRuSn", "space_group": "F-43m", "property": "magnetic moments under pressure", "method": {"name": "r²SCAN, from cells of slightly less and more volume with the shape and atoms relaxed, at 0 K", "program": "dft", "known_error": "In our tests of r²SCAN on three strongly magnetic metals, the net moment's fall with pressure was within 12% of the measured one in two of them, but three times too small in YFe₂, and in 29 crystals whose d ln m/d ln V was 1 or more, another meta-GGA found no magnetic order in half, and typically differed by a factor of two in the rest."}, "notes": ["The values leave out spin–orbit coupling.", "The remaining notes are on the crystal's structure and ground state.", "r²SCAN can give a metal moments that are too large, or that the real one lacks, and can choose the wrong order."], "structure": {"cell": {"a": 6.323}, "sites": [["Sc", "4a", 0, 0, 0], ["Ni", "4c", 0.25, 0.25, 0.25], ["Ru", "4d", 0.75, 0.75, 0.75], ["Sn", "4b", 0.5, 0.5, 0.5]], "relaxed_in": "r²SCAN", "starting_structure": "a calculated one from the Open Quantum Materials Database"}, "values": {"log_moment_slope_with_log_volume": 2.11, "hydrostatic_bulk_modulus_GPa": 155}, "ground_state": {"method": "r²SCAN", "program": "dft", "energy_above_hull_meV_per_atom": 47, "magnetic_order": "ferromagnetic"}, "notes_on_the_results": {"notes": ["With 2% less and more volume (steps of 0.02 in ln V), and the shape and atoms relaxed, in the same magnetic order, the pressure changes by +3.23 and −2.97 GPa, which is a bulk modulus of 155 GPa.", "The integral of the spin density's size, which is 0.32 μB per atom, changes by −4.66% when squeezed and by +3.80% when stretched, so d ln m/d ln V is 2.11. The net moment changes by −0.027 and +0.016 μB per formula unit."]}, "run_times": {"this_property": ["r²SCAN relaxation in a fixed cell, 3 runs (4 atoms, 15×15×15 k-mesh, spin-polarised, 1 step): 8 to 9 s each on 16 vCPUs, summing to 26 s."]}}